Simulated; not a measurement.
{"material": "P4/mmm CoPt(100) on Pnma GeSe(001)", "family": "metals on semiconductors and insulators", "design": {"substrate": "GeSe", "film": "CoPt", "fit": 1}, "method": "One abrupt interface between two stoichiometric slabs in vacuum, at 0 K, with the film strained to the substrate. Indices are on the axes of each space group's standard setting. Each crystal was relaxed beforehand in r²SCAN+rVV10 in VASP. The learned potential PET-MAD ranked its faces and endings, and with D3 chose the arrangement, and but for magnetic metals and some other magnets set the film's thinning and inner displacements and each slab's far face, which DFT holds as they are. r²SCAN+rVV10 in our DFT code (PAW, 480 eV, dipole correction) relaxed up to 6 Å on each side of the interface, and the same atoms of each slab alone, for up to three pairs of endings. The values are those of the pair with the highest work of separation less the cost of its two cuts, which is the potential's less what the bare slabs gain in DFT. Band edges are those of the unstrained bulk crystals in HSE06, plus any spin–orbit shift from r²SCAN in VASP, lined up by the atoms' potentials in each slab's middle, and followed to the interface along any field there.", "check_against_measurements": {"summary": "The barriers were compared with published measurements on 249 pairs, whatever face was measured and with a pair's two barriers related by its measured gap, and were 0.45 eV off for electrons and 0.53 for holes (root mean square), with the largest misses on wide gaps. Their differences between two substrates under one metal beat predicting none, though for electrons only narrowly without the gaps of over 5 eV, but those between two metals on one substrate didn't: they were 0.44 eV off against 0.38, though 70% of those measured at 0.2 eV or more had the right sign. The works were compared with those of 62 pairs, mostly from liquid drops on ceramics or glass and then raised by 28% (the median by which the solid metals' calculated surface energies exceed their liquids' measured surface tensions), and were 0.76 J/m² too high on average, most of all on nitrides, SiC and diamond, and their differences were worse than predicting none (1.04 against 0.54 J/m²). The dipole is unchecked. Where two metals' barriers were calculated to differ by 0.65 eV or more, the measured difference was typically a third of that, so a ranking of metals is the calculation's, and may not hold in real contacts. The 25 electron barriers that were calculated at 0.6 eV or less, with 1.5 eV or more for holes, were 0.5 eV too low on average. About a fifth of the library was added after this comparison: most of its magnets, ordered alloys and semimetals, every crystal of over 24 atoms, and those with Pr, Nd or a noble gas. Eleven electron barriers with those metals, seven of them Cr's, were then 0.77 eV off, or 0.43 without Cr on BN, which was 2.2 eV too low. Three more were stopped unfinished.", "properties": {"electron barrier": {"bar": "missed, with an error in a change of substrate of 0.63 eV, against a bar of 0.40 and 1.31 for predicting no change", "least_change_taken_as_resolved": "0.65 eV"}, "hole barrier": {"bar": "missed, with an error in a change of substrate of 0.80 eV, against a bar of 0.40 and 1.71 for predicting no change", "least_change_taken_as_resolved": "0.8 eV"}}, "failed": {"a barrier's change between two metals on one substrate": "an error of 0.44 eV, against a bar of 0.40 and 0.38 for predicting no change", "work of separation": "an error in a change of 1.04 J/m², against a bar of 0.45 and 0.54 for predicting no change"}}, "known_limit": "Against measurements of liquid metals on crystals with a gap, this method's works of separation did worse than predicting no change. They are those of ideal, clean faces, and can be many times the measured ones, above all on diamond, SiC and nitrides.", "warnings": ["Nothing tests how far the two crystals would react in time, or whether this interface could be grown. Other faces, endings or oxygen contents can give very different values."], "caution": "Some of these results are doubtful; see the notes after them.", "substrate": {"formula": "GeSe", "space_group": "Pnma", "lattice_lengths_A": [10.904, 3.785, 4.571], "face": "(001)", "cells_in_the_ending": 1, "outer_planes_before_relaxing": "Ge, Se₂ at 1.8 Å, Ge at 2.3 Å", "on_the_relaxed_bare_face": "each element's outermost atom lies at a depth of 0.0 Å for Ge and 1.2 Å for Se", "hse06_gap_eV": 1.33, "r2scan_rvv10_gap_without_spin_orbit_coupling_eV": 1.04, "spin_orbit_coupling_included": true, "bare_ionisation_energy_eV": 4.86, "bare_electron_affinity_eV": 3.53}, "film": {"formula": "CoPt", "space_group": "P4/mmm", "lattice_lengths_A": [2.672, 2.672, 3.711], "face": "(100)", "cells_in_the_ending": 1, "outer_planes_before_relaxing": "Co, Pt at 1.3 Å, Co at 2.7 Å", "on_the_relaxed_bare_face": "each element's outermost atom lies at a depth of 0.0 Å for Co and 1.0 Å for Pt", "note": "The lattice lengths are the unstrained crystal's, and the bare levels the strained film's.", "bare_work_function_eV": 4.57}, "fit": "4 cells of CoPt(100) on 1 of GeSe(001), with [001] along [010], in 41.3 Å² and 80 atoms; the film is strained by +2.0% and +2.0% in the plane and −2.2% along its normal", "values": {"electron_barrier_eV": 0.96, "hole_barrier_eV": 0.37, "work_of_separation_J_per_m2": 1.77, "shortest_distance_across_A": 2.34, "interface_dipole_eV": 0.08}, "standard_errors": {}, "definitions": {"electron_barrier_eV": "The substrate's conduction edge less the Fermi level.", "hole_barrier_eV": "The Fermi level less the substrate's valence edge.", "work_of_separation_J_per_m2": "The energy to part the interface into two relaxed slabs, with the film still strained.", "shortest_distance_across_A": "The shortest distance between an atom of the substrate and one of the film.", "interface_dipole_eV": "How far joining raises the film's levels against the substrate's, from where a common vacuum level puts them."}, "search": ["the learned potential PET-MAD, with D3's dispersion, relaxed 32 placings of 2 pairs of endings, and has a work of separation of 3.02 J/m² for this one", "GeSe ends, before relaxing and in one cell of its face, in Ge, Se₂ at 1.8 Å, Ge at 2.3 Å", "CoPt ends, before relaxing and in one cell of its face, in Co, Pt at 1.3 Å, Co at 2.7 Å", "CoPt's (100) is (110) on the fcc-like axes that are often used for it", "the potential has no spin, and was given Ni in place of Co", "in the search, ferromagnetic CoPt kept its bulk's structure throughout"], "other_endings": ["in the same DFT with CoPt ending in Pt, Co at 1.3 Å, Pt at 2.7 Å, which ranks 0.14 J/m² behind: electron barrier 0.81 eV, hole barrier 0.52 eV, dipole +0.39 eV and work of separation 2.00 J/m², with a bare work function of 4.73 eV for CoPt and Pt–Ge nearest across (its joined cell's furthest atom, of Se, moved 2.73 Å; less sure, for a rearranged joined cell)"], "bonding": "shortest distance across 2.34 Å (Co–Se, the film's atom first); contacts within 1.17 times their covalent radii and 0.7 Å of both atoms' shortest: Co–Se 14.5 per nm² at 2.34–2.77 Å, Co–Ge 14.5 per nm² at 2.36–2.76 Å, Pt–Se 2.4 per nm² at 2.49 Å, Pt–Ge 2.4 per nm² at 2.51 Å", "structure": {"cell_A": [[3.785, 0.0, 0.0], [0.0, 10.904, 0.0], [0.0, 0.0, 50.4]], "symbols": "Ge Se Se Ge Ge Se Se Ge Ge Se Se Ge Ge Se Se Ge Ge Se Se Ge Ge Se Se Ge Ge Se Se Ge Ge Se Se Ge Ge Se Se Ge Ge Se Se Ge Pt Co Pt Co Pt Co Pt Co Pt Co Pt Co Pt Co Pt Co Pt Co Pt Co Pt Co Pt Co Pt Co Pt Co Pt Co Pt Co Pt Co Pt Co Pt Co Pt Co", "substrate_atoms": 40, "positions_from_the_learned_potential_A": [[2.84, 0.51, 7.7], [0.95, 1.53, 9.06], [2.84, 9.2, 8.98], [0.94, 4.1, 9.52], [0.94, 9.58, 10.66], [2.84, 3.81, 11.19], [0.95, 7.09, 11.27], [2.84, 1.29, 11.84], [2.84, 6.82, 12.97], [0.95, 1.61, 13.53], [2.84, 9.29, 13.63], [0.95, 4.11, 14.11], [0.95, 9.56, 15.33], [2.84, 3.84, 15.81], [0.95, 7.06, 15.92], [2.84, 1.34, 16.4], [2.84, 6.8, 17.62], [0.95, 1.61, 18.1], [2.84, 9.29, 18.2], [0.95, 4.11, 18.68], [0.95, 9.56, 19.91], [2.84, 3.84, 20.39], [0.95, 7.06, 20.49], [2.84, 1.34, 20.97], [2.84, 6.8, 22.19], [0.95, 1.61, 22.67], [2.84, 9.29, 22.77], [0.95, 4.11, 23.25], [0.95, 9.56, 24.48], [2.84, 3.84, 24.96], [0.95, 7.08, 25.06], [2.84, 1.32, 25.42], [2.84, 6.68, 26.78], [0.95, 1.41, 27.13], [2.82, 9.2, 27.49], [0.94, 3.78, 28.0], [0.93, 9.21, 29.14], [2.89, 0.88, 29.88], [0.96, 6.51, 29.16], [2.82, 3.73, 29.83], [2.78, 3.77, 42.7], [0.89, 2.41, 41.4], [2.78, 3.77, 40.09], [0.89, 2.41, 38.78], [2.78, 3.77, 37.48], [0.89, 2.41, 36.17], [2.78, 3.77, 34.87], [0.89, 2.41, 33.56], [2.78, 3.77, 32.25], [0.89, 2.41, 30.95], [2.78, 6.5, 42.7], [0.89, 5.13, 41.4], [2.78, 6.5, 40.09], [0.89, 5.13, 38.78], [2.78, 6.5, 37.48], [0.89, 5.13, 36.17], [2.78, 6.5, 34.87], [0.89, 5.13, 33.56], [2.78, 6.5, 32.25], [0.89, 5.13, 30.95], [2.78, 9.22, 42.7], [0.89, 7.86, 41.4], [2.78, 9.22, 40.09], [0.89, 7.86, 38.78], [2.78, 9.22, 37.48], [0.89, 7.86, 36.17], [2.78, 9.22, 34.87], [0.89, 7.86, 33.56], [2.78, 9.22, 32.25], [0.89, 7.86, 30.95], [2.78, 1.04, 42.7], [0.89, 10.59, 41.4], [2.78, 1.04, 40.09], [0.89, 10.59, 38.78], [2.78, 1.04, 37.48], [0.89, 10.59, 36.17], [2.78, 1.04, 34.87], [0.89, 10.59, 33.56], [2.78, 1.04, 32.25], [0.89, 10.59, 30.95]], "relaxed_positions_A": [[2.84, 0.51, 7.7], [0.95, 1.53, 9.06], [2.84, 9.2, 8.98], [0.94, 4.1, 9.52], [0.94, 9.58, 10.66], [2.84, 3.81, 11.19], [0.95, 7.09, 11.27], [2.84, 1.29, 11.84], [2.84, 6.82, 12.97], [0.95, 1.61, 13.53], [2.84, 9.29, 13.63], [0.95, 4.11, 14.11], [0.95, 9.56, 15.33], [2.84, 3.84, 15.81], [0.95, 7.06, 15.92], [2.84, 1.34, 16.4], [2.84, 6.8, 17.62], [0.95, 1.61, 18.1], [2.84, 9.29, 18.2], [0.95, 4.11, 18.68], [0.95, 9.56, 19.91], [2.84, 3.84, 20.39], [0.95, 7.06, 20.49], [2.84, 1.34, 20.97], [2.84, 6.8, 22.19], [0.95, 1.61, 22.67], [2.84, 9.29, 22.77], [0.95, 4.11, 23.25], [0.95, 9.56, 24.48], [2.84, 3.84, 24.96], [0.95, 7.08, 25.06], [2.84, 1.34, 25.39], [2.84, 6.66, 26.78], [0.95, 1.44, 27.08], [2.85, 9.2, 27.43], [0.93, 3.8, 28.03], [0.95, 9.18, 29.08], [2.89, 0.87, 29.81], [0.94, 6.54, 29.14], [2.81, 3.61, 29.75], [2.78, 3.79, 42.76], [0.89, 2.42, 41.45], [2.78, 3.79, 40.15], [0.89, 2.42, 38.84], [2.78, 3.79, 37.53], [0.89, 2.42, 36.23], [2.78, 3.78, 34.9], [0.89, 2.42, 33.62], [2.78, 3.78, 32.25], [0.89, 2.44, 30.91], [2.78, 6.51, 42.76], [0.89, 5.15, 41.45], [2.78, 6.51, 40.15], [0.89, 5.15, 38.84], [2.78, 6.51, 37.53], [0.89, 5.15, 36.23], [2.78, 6.51, 34.9], [0.89, 5.15, 33.59], [2.78, 6.51, 32.25], [0.89, 5.14, 31.02], [2.78, 9.24, 42.76], [0.89, 7.88, 41.45], [2.78, 9.24, 40.15], [0.89, 7.88, 38.84], [2.78, 9.24, 37.53], [0.89, 7.88, 36.23], [2.79, 9.23, 34.89], [0.89, 7.87, 33.59], [2.78, 9.22, 32.22], [0.88, 7.84, 31.08], [2.78, 1.06, 42.76], [0.89, 10.6, 41.45], [2.78, 1.06, 40.15], [0.89, 10.6, 38.84], [2.78, 1.06, 37.53], [0.89, 10.6, 36.23], [2.79, 1.06, 34.9], [0.89, 10.59, 33.59], [2.77, 1.04, 32.29], [0.91, 10.59, 30.98]], "largest_force_eV_per_A": 0.049}, "notes_on_the_results": {"warnings": ["The joined cell has rearranged, moving an atom of Ge in GeSe by 3.6 Å, and another search could end elsewhere.", "The crystals have begun to react or mix, and the values include that. These atoms have lost at least half of their shortest bonds to their own crystal, and are bonded to the other: 1 Ge of GeSe (from Se to Co).", "The calculated cell of GeSe differs in shape from its measured one by over 5%, so the fit and the strains may not be the real crystal's."]}, "run_times": ["structure search with the learned potential PET-MAD and D3 (80 atoms): 240 s on 16 vCPUs (AMD EPYC).", "r²SCAN+rVV10 potentials and edges of a bulk crystal in our DFT code (8 atoms): 7 s on 16 vCPUs (AMD EPYC).", "HSE06 band edges of a bulk crystal in our DFT code (8 atoms): 10 s on 16 vCPUs (AMD EPYC).", "r²SCAN+rVV10 relaxation of a slab in our DFT code, 5 runs (40 to 80 atoms): 39 to 2,104 s each on 16 vCPUs (AMD EPYC, Intel Xeon).", "r²SCAN+rVV10 single point of a slab in our DFT code, 2 runs (80 atoms): 687 to 912 s each on 60 vCPUs (Intel Xeon).", "r²SCAN+rVV10 single point of a slab in our DFT code, 3 runs (40 atoms): 91 to 1,005 s each on 16 vCPUs (AMD EPYC, Intel Xeon)."]}